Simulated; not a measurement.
{"formula": "Mg2TaPt9", "space_group": "P4/mmm", "property": "electric field gradients and quadrupole couplings", "method": {"name": "r²SCAN", "program": "dft", "known_error": "These runs use's own PAW data, which differ from the ground state's."}, "notes": ["The gradients are for atoms at rest. Vzz is the tensor's principal value of largest size. A coupling is the size of eQVzz/h, for the isotope's tabulated quadrupole moment Q (Stone, IAEA, INDC(NDS)-0833, 2021). A site's number counts its element's sites in the structure's order.", "Spin–orbit coupling is left out, which can move the gradients at and beside Ta and Pt. In our tests it moved some heavy elements' by next to nothing, and Bi's in Bi₂Se₃ by over half."], "caution": "Some of these results are doubtful; see the notes after them.", "structure": {"cell": {"a": 3.944, "c": 11.799}, "sites": [["Mg", "2g", 0, 0, 0.338], ["Ta", "1a", 0, 0, 0], ["Pt", "1c", 0.5, 0.5, 0], ["Pt", "2e", 0, 0.5, 0.5], ["Pt", "2h", 0.5, 0.5, 0.333], ["Pt", "4i", 0, 0.5, 0.1642]], "relaxed_in": "r²SCAN", "starting_structure": "a calculated one from the Alexandria database"}, "values": {"sites": {"Mg": {"Vzz_1e21_V_per_m2": 0.12, "asymmetry": 0.0, "isotope": "25Mg", "quadrupole_coupling_size_MHz": 0.598, "highest_NQR_line_MHz": 0.179}, "Ta": {"Vzz_1e21_V_per_m2": -3.44, "asymmetry": 0.0, "isotope": "181Ta", "quadrupole_coupling_size_MHz": 264, "highest_NQR_line_MHz": 56.5}, "Pt1": {"Vzz_1e21_V_per_m2": -8.51, "asymmetry": 0.0, "Vzz_axis": "along c"}, "Pt2": {"Vzz_1e21_V_per_m2": -6.74, "asymmetry": 0.51, "Vzz_axis": "at right angles to c"}, "Pt3": {"Vzz_1e21_V_per_m2": -5.3, "asymmetry": 0.0, "Vzz_axis": "along c"}, "Pt4": {"Vzz_1e21_V_per_m2": -6.1, "asymmetry": 0.12, "Vzz_axis": "at right angles to c"}}}, "ground_state": {"method": "r²SCAN", "program": "dft", "energy_above_hull_meV_per_atom": 6, "magnetic_order": "none"}, "notes_on_the_results": {"notes": ["At Pt2, a coarser mesh of k-points changes the gradient by 8%.", "By Löwdin's projections in the DFT code, Pt1's d orbitals hold 8.93 electrons, and dxy + dx²−y² − (dxz + dyz)/2 − dz² is −0.05, with z along the axis of Vzz; Pt2's d orbitals hold 9.10 electrons, and dxy + dx²−y² − (dxz + dyz)/2 − dz² is +0.15, with z along the axis of Vzz; Pt4's d orbitals hold 8.99 electrons, and dxy + dx²−y² − (dxz + dyz)/2 − dz² is +0.04, with z along the axis of Vzz. These counts move charge from anions to cations, so they compare only between sites with like neighbours, and to about 0.03 electron. A positive imbalance makes Vzz more positive, but uneven p orbitals, which aren't counted, often outweigh it.", "The gradient at Pt1, Pt2, Pt3 and Pt4 is what is left of large parts that cancel.", "At Mg and Ta, a coarser mesh of k-points may change the gradient by up to a quarter, or by 0.04 × 10²¹ V/m² where it is small.", "We haven't compared a gradient at Pt1, Pt2, Pt3 and Pt4 with measurement, so the known error doesn't cover it."]}, "run_times": {"this_property": ["r²SCAN single point with electric field gradients (12 atoms, 1,014 k-points): 40 s on 4 vCPUs (Intel Xeon).", "r²SCAN single point with electric field gradients on a coarser k-mesh as a check (12 atoms, 486 k-points): 27 s on 4 vCPUs (Intel Xeon).", "r²SCAN single point (12 atoms, 486 k-points): 31 s on 4 vCPUs (Intel Xeon).", "Together these used 6.5 vCPU-minutes."]}}